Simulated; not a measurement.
{"formula": "In3VO6", "space_group": "R-3", "property": "effective masses", "method": {"name": "r²SCAN+U without spin–orbit coupling or phonons, as the bare bands' conductivity masses, averaged over each edge's carriers at 300 K", "program": "The DFT code and BoltzTraP2 26.3.1"}, "notes": ["A carrier's mass is the harmonic mean over directions.", "The distance to the next band is the least at one k-point, among the states within 0.1 eV of the edge.", "A density-of-states mass is that of one band with both spins which would hold as many carriers.", "Spin–orbit coupling on its heavy atoms can change the masses markedly.", "The moments are held in their order, which a real crystal may have lost at 300 K. Another order, even of nearly the same energy, can halve or double a heavy mass.", "These masses can depend strongly on the U, and with the same U two codes differed by a quarter in one of our tests. Real carriers in such a crystal may hop as small polarons, which are left out.", "Coordinates of k are in the reciprocal axes of the conventional cell.", "The remaining notes are on the crystal's structure and ground state.", "In our tests on oxides, the gap in r²SCAN with a U missed measured ones by 0.5 eV on average, and was about as often too wide as too narrow.", "r²SCAN+U can choose the wrong magnetic order, or give one to a crystal that really has none."], "caution": "Some of these results are doubtful; see the notes after them.", "structure": {"cell": {"a": 9.013, "c": 10.575}, "sites": [["In", "18f", 0.0421, 0.2676, 0.2061], ["V", "3a", 0, 0, 0], ["V", "3b", 0, 0, 0.5], ["O", "18f", 0.0246, 0.2061, 0.4023], ["O", "18f", 0.0261, 0.186, 0.8807]], "relaxed_in": "r²SCAN+U (U = 1 eV on V)", "starting_structure": "a calculated one from the Alexandria database"}, "values": {"electron_mass_mₑ": 0.29, "electron_masses_by_direction_mₑ": {"in the ab plane": 0.28, "along c": 0.3}, "electron_density_of_states_mass_mₑ": 0.18, "effective_density_of_conduction_states_at_300_K_per_cm3": 1.9e+18, "conduction_bottom_at": "Γ", "distance_to_the_next_conduction_band_of_its_spin_eV": 1.1, "distance_to_the_conduction_bottom_of_the_other_spin_eV": 0.1, "hole_mass_mₑ": 3.3, "hole_masses_by_direction_mₑ": {"in the ab plane": 3.4, "along c": 3.1}, "hole_density_of_states_mass_mₑ": 4.0, "effective_density_of_valence_states_at_300_K_per_cm3": 2e+20, "valence_top_at": "zone-boundary point k = (0.5, 0.5, 0)", "distance_to_the_next_valence_band_of_its_spin_eV": 0.08, "distance_to_the_valence_top_of_the_other_spin_eV": 2.09}, "ground_state": {"method": "r²SCAN+U", "program": "dft", "energy_above_hull_meV_per_atom": 31, "magnetic_order": "ferromagnetic", "kind_of_order_is_decided_in_this_method": false}, "notes_on_the_results": {"notes": ["The gap of these bands, 0.44 eV, is well under HSE06's, 1.55, but HSE06 can overstate the gaps of such compounds, so either may be the nearer.", "The real crystal may be a metal, without these band edges.", "The remaining notes are on the crystal's structure and ground state.", "The magnetic order is undecided, since the lowest states are too close to rank with confidence.", "The gap depends on the order: in r²SCAN+U and on the same k-points, another state, with a net moment of 1.0 μB per formula unit, has a gap that is 0.13 eV wider."], "on_the_method": {"known_error": "We have no test on magnets or on bands as narrow as its holes', whose masses depend strongly on the functional and the U, and whose real carriers often hop as small polarons."}}, "run_times": {"this_property": ["r²SCAN+U single point with band energies, 6 runs (20 atoms, 160 k-points, spin-polarised): from 16 s (bands at 97 k-points) to 48 s (bands at 320 k-points) on 16 vCPUs (AMD EPYC), summing to 3.0 min.", "BoltzTraP2, band interpolation and Boltzmann transport (20 atoms, 6 bands, 442 irreducible k-points): 18 s on 4 vCPUs (AMD EPYC).", "Together these used 49 vCPU-minutes."]}}